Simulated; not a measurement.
{"material": "amorphous Si₆₃B₂₂Zn₁₅ oxide", "family": "silicate glasses and oxynitrides", "design": {"base": "Si", "second": "Zn", "second_percent": 15, "third": "B", "third_percent": 22, "fourth": null, "fourth_percent": 0, "nitrogen": 0}, "nominal_atomic_percent": {"B": 8.03, "O": 63.5, "Si": 22.99, "Zn": 5.47}, "method": "One cell of this glass, which learned potentials quenched from the melt and DFT then relaxed. One cell's values scatter about the glass's. Springs kept the hot anions from pairing. So fast a quench leaves more disorder than a real glass has, and the composition may really crystallise or unmix. VASP then calculated the cells in r²SCAN+rVV10 at one k-point, without spin. A cell counts as relaxed if no force is over 0.15 eV/Å. A learned potential proposes how the ions follow a strain or a field, and directions in which it slides are pinned. That can leave one cell's modulus a fifth too high. The moduli are Voigt's averages, an upper bound. Neighbours are counted within 1.32 times the cation's usual distance to its three nearest anions, and their means are over the cations. The mean bond length averages each kind of bond's median. The formation energy is from the elements' crystals and molecules, whose runs had their own cutoff and k-meshes, with no correction. The electrons' responses are plain r²SCAN's. The spectrum is of independent electrons on a finer mesh, with the empty bands raised by HSE06's shift. Tauc's line is fitted where α is 30,000 to 200,000 per cm, and no gap is given where it ends well below the cells' lowest transitions. The index is at 633 nm, from ε∞ in a finite field, with that spectrum's dispersion.", "check_against_measurements": {"summary": "Against measurements on dense films and bulk glasses of oxides and oxynitrides, this method's mean error, and its root-mean-square error in a change, were: density 1% low and 5% (45 cases); Young's modulus 18% low and 21% (29 cases); index 1% high and 3% (34 cases); dielectric constant κ 3% low and 37% (76 cases); Tauc gap 13% low and 23% (31 cases, and 1 with no value). Over amorphous materials of all sorts, they were 1% high and 2% for 50 bond lengths, and 1% high and 13% for 53 coordination numbers. No formation energy or thermal conductivity was compared.", "properties": {"density": {"bar": "met", "least_change_taken_as_resolved": "12%"}, "Young's modulus": {"bar": "missed, with an error in a change of 21% (23% among films), against a bar of 11% and 64% for predicting no change", "least_change_taken_as_resolved": "26%"}, "refractive index": {"bar": "missed, with an error in a change of 4.1% among films, against a bar of 3.5% and 19% for predicting no change", "least_change_taken_as_resolved": "7%"}, "dielectric constant κ": {"bar": "missed, with an error in a change of 37% (45% among films), against a bar of 15% and 90% for predicting no change", "least_change_taken_as_resolved": "57%"}, "Tauc gap": {"bar": "missed, with an error in a change of 23%, against a bar of 9% and 39% for predicting no change", "least_change_taken_as_resolved": "26%"}, "mean bond length": {"bar": "missed, with an error in a change of 2.7% among films, against a bar of 2% and 22% for predicting no change", "least_change_taken_as_resolved": "4%"}, "mean coordination number": {"bar": "missed, with an error in a change of 13% (15% among films), against a bar of 10% and 69% for predicting no change", "least_change_taken_as_resolved": "17%"}}}, "atoms_in_the_cell": {"B": 8, "O": 64, "Si": 23, "Zn": 6}, "density_g_per_cm3": 2.663, "youngs_modulus_gpa": 70.744, "mean_coordination": 3.784, "mean_bond_length_angstrom": 1.635, "formation_energy_ev_per_atom": -2.705, "static_dielectric_constant": 4.969, "refractive_index": 1.542, "tauc_gap_ev": 5.709, "bulk_modulus_gpa": 39.113, "shear_modulus_gpa": 29.512, "electronic_dielectric_constant": 2.35, "hse06_gap_between_levels_at_gamma_ev": 5.509, "failures": [], "structure_from_the_learned_potential": {"cubic_cell_side_angstrom": 11.029, "positions_angstrom": {"B": [[1.246, 3.548, 4.195], [3.207, 6.588, 1.045], [1.954, 6.756, 7.874], [4.24, 10.8, 6.42], [2.055, 10.281, 1.831], [4.886, 6.738, 2.89], [8.608, 6.251, 9.028], [8.478, 0.081, 7.581]], "O": [[8.76, 3.904, 10.975], [10.866, 4.877, 1.165], [8.966, 1.042, 6.492], [10.928, 3.915, 4.073], [0.133, 6.854, 10.283], [8.449, 3.057, 4.654], [6.593, 7.99, 6.11], [5.709, 1.389, 3.553], [10.55, 10.065, 5.474], [9.9, 9.293, 10.301], [1.622, 4.729, 10.28], [0.921, 6.075, 7.324], [10.959, 7.722, 3.599], [2.314, 0.061, 0.739], [10.396, 1.328, 4.25], [4.409, 5.539, 3.587], [3.407, 10.256, 7.318], [7.823, 5.155, 8.855], [2.807, 2.594, 7.293], [6.234, 4.607, 10.972], [7.065, 10.387, 1.974], [8.567, 6.928, 10.227], [2.794, 10.342, 2.948], [5.854, 10.684, 10.593], [7.112, 2.731, 9.31], [8.418, 0.375, 10.998], [5.266, 7.736, 3.841], [6.1, 9.035, 8.427], [10.005, 6.439, 5.601], [6.178, 6.265, 2.157], [9.947, 7.699, 1.304], [8.719, 5.247, 2.421], [8.162, 0.03, 4.323], [0.999, 9.391, 1.721], [6.331, 1.729, 1.052], [3.886, 9.064, 9.662], [7.249, 6.01, 4.434], [1.62, 10.198, 9.276], [2.12, 4.267, 3.455], [4.864, 1.566, 8.436], [6.705, 2.623, 6.715], [3.805, 5.983, 10.953], [3.966, 7.23, 1.927], [8.179, 9.831, 6.903], [2.438, 1.599, 9.706], [1.856, 6.492, 1.207], [4.047, 3.324, 4.968], [3.0, 6.07, 8.449], [9.504, 0.086, 8.548], [6.085, 8.173, 10.928], [7.804, 8.513, 3.821], [1.62, 2.514, 4.999], [7.19, 0.47, 8.117], [3.894, 3.773, 9.396], [4.251, 3.141, 2.318], [2.042, 8.115, 7.808], [9.639, 9.892, 2.593], [3.72, 0.789, 5.562], [9.492, 6.657, 8.086], [5.533, 10.417, 6.178], [9.551, 2.79, 2.2], [10.083, 4.198, 7.114], [11.027, 0.666, 10.6], [6.698, 3.728, 2.847]], "Si": [[8.113, 9.938, 3.11], [1.578, 0.377, 10.356], [9.873, 7.768, 10.726], [6.626, 9.378, 6.964], [9.605, 0.26, 5.199], [0.816, 5.741, 0.215], [3.101, 5.116, 9.739], [9.437, 4.158, 1.351], [3.753, 4.113, 3.558], [3.057, 2.299, 5.748], [6.934, 0.258, 0.599], [5.503, 9.218, 9.924], [7.41, 4.112, 10.062], [3.482, 2.35, 8.75], [9.76, 2.727, 3.811], [10.371, 5.748, 7.038], [6.437, 1.869, 8.139], [9.686, 10.897, 10.105], [5.764, 2.51, 2.342], [2.779, 9.371, 8.531], [6.683, 7.564, 4.567], [10.721, 8.697, 2.338], [7.143, 5.273, 2.986]], "Zn": [[6.959, 1.693, 5.012], [8.626, 3.182, 6.666], [4.204, 0.269, 3.464], [5.952, 6.408, 0.164], [10.252, 8.296, 5.431], [10.274, 5.931, 3.73]]}}, "structure_relaxed_by_dft": {"cubic_cell_side_angstrom": 11.024, "positions_angstrom": {"B": [[1.244, 3.533, 4.178], [3.2, 6.602, 1.054], [1.953, 6.758, 7.88], [4.241, 10.791, 6.424], [2.058, 10.283, 1.836], [4.875, 6.747, 2.904], [8.581, 6.258, 9.009], [8.48, 0.087, 7.583]], "O": [[8.758, 3.914, 10.954], [10.86, 4.88, 1.166], [8.965, 1.048, 6.486], [10.918, 3.902, 4.061], [0.122, 6.843, 10.264], [8.442, 3.06, 4.648], [6.6, 7.976, 6.124], [5.705, 1.39, 3.545], [10.541, 10.048, 5.472], [9.902, 9.296, 10.289], [1.631, 4.721, 10.284], [0.916, 6.069, 7.346], [10.974, 7.703, 3.579], [2.325, 0.067, 0.74], [10.38, 1.315, 4.236], [4.404, 5.533, 3.577], [3.403, 10.263, 7.323], [7.786, 5.162, 8.851], [2.813, 2.602, 7.287], [6.228, 4.591, 10.993], [7.067, 10.375, 1.966], [8.551, 6.944, 10.206], [2.781, 10.358, 2.966], [5.846, 10.68, 10.587], [7.099, 2.729, 9.314], [8.416, 0.375, 10.992], [5.259, 7.731, 3.868], [6.109, 9.028, 8.438], [10.035, 6.42, 5.587], [6.18, 6.278, 2.163], [9.941, 7.695, 1.293], [8.713, 5.243, 2.413], [8.15, 0.023, 4.32], [1.001, 9.391, 1.707], [6.341, 1.728, 1.048], [3.881, 9.059, 9.656], [7.246, 5.995, 4.444], [1.619, 10.206, 9.278], [2.114, 4.254, 3.435], [4.861, 1.558, 8.431], [6.7, 2.62, 6.71], [3.809, 5.977, 10.968], [3.954, 7.244, 1.943], [8.181, 9.829, 6.908], [2.439, 1.612, 9.705], [1.845, 6.509, 1.194], [4.042, 3.317, 4.951], [3.004, 6.086, 8.467], [9.508, 0.103, 8.546], [6.072, 8.166, 10.937], [7.789, 8.501, 3.815], [1.617, 2.5, 4.99], [7.189, 0.473, 8.116], [3.908, 3.78, 9.384], [4.242, 3.139, 2.297], [2.031, 8.12, 7.811], [9.638, 9.875, 2.598], [3.73, 0.788, 5.558], [9.464, 6.656, 8.059], [5.533, 10.399, 6.18], [9.541, 2.783, 2.186], [10.075, 4.19, 7.124], [0.002, 0.677, 10.605], [6.69, 3.728, 2.844]], "Si": [[8.108, 9.923, 3.108], [1.582, 0.389, 10.359], [9.865, 7.769, 10.709], [6.63, 9.366, 6.971], [9.597, 0.249, 5.197], [0.811, 5.739, 0.209], [3.11, 5.117, 9.745], [9.43, 4.157, 1.341], [3.747, 4.111, 3.541], [3.054, 2.297, 5.74], [6.932, 0.255, 0.596], [5.495, 9.212, 9.928], [7.394, 4.112, 10.058], [3.486, 2.355, 8.747], [9.748, 2.717, 3.8], [10.369, 5.741, 7.038], [6.433, 1.869, 8.137], [9.689, 10.901, 10.103], [5.758, 2.512, 2.33], [2.77, 9.372, 8.528], [6.685, 7.552, 4.581], [10.726, 8.687, 2.326], [7.141, 5.273, 2.986]], "Zn": [[6.953, 1.698, 5.002], [8.625, 3.177, 6.659], [4.202, 0.274, 3.494], [5.939, 6.398, 0.177], [10.322, 8.268, 5.403], [10.292, 5.903, 3.715]]}}, "run_times": ["melt and quench on the learned potential PET-MAD-S 1.6 (with VASP's single points, to correct its pressure), 6 runs (99 to 101 atoms): 5,395 to 6,473 s each on 4 vCPUs (AMD EPYC).", "r²SCAN+rVV10 relaxation in VASP, 6 runs (99 to 101 atoms): 440 to 1,488 s each on 16 vCPUs (AMD EPYC, Intel Xeon).", "r²SCAN response to a field in VASP, 4 runs (99 to 101 atoms): 891 to 1,179 s each on 16 vCPUs (AMD EPYC, Intel Xeon).", "r²SCAN response to a field in VASP (again, by damped steps, as the Born charges had missed their sum rule), 4 runs (99 to 101 atoms): 978 to 3,124 s each on 16 vCPUs (AMD EPYC, Intel Xeon).", "r²SCAN+rVV10 force constants in VASP, 4 runs (99 to 101 atoms): 870 to 1,830 s each on 16 vCPUs (AMD EPYC, Intel Xeon).", "r²SCAN+rVV10 elastic constants in VASP, 5 runs (99 to 101 atoms): 1,382 to 2,738 s each on 16 vCPUs (AMD EPYC, Intel Xeon).", "HSE06 levels in VASP, 4 runs (99 to 101 atoms): 119 to 136 s each on 16 vCPUs (AMD EPYC, Intel Xeon).", "r²SCAN optical spectrum in VASP, 4 runs (99 to 101 atoms): 390 to 1,327 s each on 16 vCPUs (AMD EPYC, Intel Xeon).", "r²SCAN+rVV10 elastic constants in VASP, with no result: 1,475 s on 16 vCPUs (AMD EPYC)."]}